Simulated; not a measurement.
{"material": "Pnnm NiSb₂(010) on R-3m Sb(0001)", "family": "joints between two conductors", "design": {"substrate": "Sb", "film": "NiSb2", "fit": 1}, "method": "One abrupt interface between two stoichiometric slabs in vacuum, at 0 K, with the film strained to the substrate. Indices are on the axes of each space group's standard setting. Each crystal was relaxed beforehand in r²SCAN+rVV10 in VASP. The learned potential PET-MAD ranked its faces and endings, and with D3 chose the arrangement, and but for magnetic metals and some other magnets set the film's thinning and inner displacements and each slab's far face, which DFT holds as they are. r²SCAN+rVV10 in our DFT code (PAW, 480 eV, dipole correction) relaxed up to 6 Å on each side of the interface, and the same atoms of each slab alone, for up to three pairs of endings. The values are those of the pair with the highest work of separation less the cost of its two cuts, which is the potential's less what the bare slabs gain in DFT.", "check_against_measurements": {"summary": "The works were compared with published values for 30 pairs. The 6 pairs of solid elements, whose values rest on estimated surface energies, were 0.27 J/m² off (root mean square), but the 24 of a metal on a carbide, nitride or boride, mostly measured as liquid drops and then raised by 28% (the median by which the solid metals' calculated surface energies exceed their liquids' measured surface tensions), were 1.3 J/m² too high on average, and their differences hardly beat predicting none (1.15 against 1.26 J/m²). The work functions of 41 faces, nearly all of elements, were 0.31 eV off, and 0.11 eV too low on average. Works between other compounds, and the distance, are unchecked. About a fifth of the library was added after this comparison: most of its magnets, ordered alloys and semimetals, every crystal of over 24 atoms, and those with Pr, Nd or a noble gas.", "properties": {"work of separation": {"bar": "missed, with an error in a change of 1.18 J/m², against a bar of 0.45 and 1.44 for predicting no change", "least_change_taken_as_resolved": "1.45 J/m²"}, "contact potential": {"bar": "missed, with an error in a change of 0.41 eV, against a bar of 0.30 and 0.82 for predicting no change", "least_change_taken_as_resolved": "0.45 eV"}}}, "warnings": ["Nothing tests how far the two crystals would react in time, or whether this interface could be grown. Other faces, endings or oxygen contents can give very different values."], "caution": "Some of these results are doubtful; see the notes after them.", "substrate": {"formula": "Sb", "space_group": "R-3m", "lattice_lengths_A": [4.33, 4.33, 11.337], "face": "(0001)", "cells_in_the_ending": 1, "outer_planes_before_relaxing": "Sb, Sb at 1.5 Å", "bare_work_function_eV": 4.26}, "film": {"formula": "NiSb2", "space_group": "Pnnm", "lattice_lengths_A": [5.172, 6.294, 3.848], "face": "(010)", "cells_in_the_ending": 1, "outer_planes_before_relaxing": "Sb, Ni at 0.9 Å, Sb at 1.8 Å", "on_the_relaxed_bare_face": "each element's outermost atom lies at a depth of 0.0 Å for Sb and 1.2 Å for Ni", "note": "The lattice lengths are the unstrained crystal's, and the bare levels the strained film's.", "bare_work_function_eV": 4.9}, "fit": "6 cells of NiSb₂(010) on 7 of Sb(0001), with [001] along [10-10], in 113.6 Å² and 128 atoms; the film is strained by −2.3% and −2.6% in the plane and +2.0% along its normal", "values": {"work_of_separation_J_per_m2": 0.54, "shortest_distance_across_A": 3.05, "contact_potential_eV": 0.64}, "standard_errors": {}, "definitions": {"work_of_separation_J_per_m2": "The energy to part the interface into two relaxed slabs, with the film still strained.", "shortest_distance_across_A": "The shortest distance between an atom of the substrate and one of the film.", "contact_potential_eV": "The film's work function less the substrate's, on the bare faces that join."}, "search": ["the learned potential PET-MAD, with D3's dispersion, relaxed 32 placings, and has a work of separation of 0.58 J/m² for this one", "Sb ends, before relaxing and in one cell of its face, in Sb, Sb at 1.5 Å", "NiSb₂ ends, before relaxing and in one cell of its face, in Sb, Ni at 0.9 Å, Sb at 1.8 Å"], "other_endings": [], "bonding": "shortest distance across 3.05 Å (Sb–Sb, the film's atom first); contacts within 1.17 times their covalent radii and 0.7 Å of both atoms' shortest: Sb–Sb 4.4 per nm² at 3.05–3.23 Å", "structure": {"cell_A": [[0.0, 7.499, 0.0], [-15.154, -3.75, 0.0], [0.0, 0.0, 40.32]], "symbols": "Sb Sb Sb Sb Sb Sb Sb Sb Sb Sb Sb Sb Sb Sb Sb Sb Sb Sb Sb Sb Sb Sb Sb Sb Sb Sb Sb Sb Sb Sb Sb Sb Sb Sb Sb Sb Sb Sb Sb Sb Sb Sb Sb Sb Sb Sb Sb Sb Sb Sb Sb Sb Sb Sb Sb Sb Sb Ni Sb Sb Ni Sb Sb Ni Sb Sb Ni Sb Sb Ni Sb Sb Ni Sb Sb Ni Sb Sb Ni Sb Sb Ni Sb Sb Ni Sb Sb Ni Sb Sb Ni Sb Sb Ni Sb Sb Ni Sb Sb Ni Sb Sb Ni Sb Sb Ni Sb Sb Ni Sb Sb Ni Sb Sb Ni Sb Sb Ni Sb Sb Ni Sb Sb Ni Sb Sb Ni Sb", "substrate_atoms": 56, "positions_from_the_learned_potential_A": [[-12.99, 0.01, 6.75], [-10.82, 1.25, 8.25], [-12.98, 2.5, 10.57], [-10.82, 3.75, 12.06], [-10.82, 1.25, 14.33], [-12.99, 2.5, 15.84], [-12.97, -0.1, 18.08], [-10.77, 1.24, 19.47], [-8.66, 0.01, 6.75], [-6.49, 1.25, 8.25], [-8.65, 2.5, 10.57], [-6.49, 3.75, 12.06], [-6.49, 1.25, 14.33], [-8.66, 2.51, 15.82], [-8.63, -0.11, 18.02], [-6.46, 1.24, 19.47], [-10.82, 3.75, 6.75], [-8.66, 5.0, 8.25], [-10.82, -1.25, 10.57], [-8.66, -0.0, 12.06], [-8.66, 5.0, 14.33], [-10.83, -1.25, 15.85], [-10.84, 3.84, 18.12], [-8.66, 5.02, 19.74], [-4.33, 0.01, 6.75], [-2.16, 1.25, 8.25], [-4.32, 2.5, 10.57], [-2.16, 3.75, 12.06], [-2.16, 1.25, 14.33], [-4.33, 2.5, 15.82], [-4.31, -0.06, 18.01], [-2.21, 1.23, 19.62], [-6.49, 3.75, 6.75], [-4.33, 5.0, 8.25], [-6.49, -1.25, 10.57], [-4.33, -0.0, 12.06], [-4.33, 5.0, 14.33], [-6.49, -1.25, 15.83], [-6.51, 3.83, 18.09], [-4.35, 5.01, 19.66], [-15.15, -3.74, 6.75], [-12.99, -2.49, 8.25], [-15.15, -1.25, 10.57], [-12.99, -0.0, 12.06], [-12.99, -2.5, 14.33], [-0.01, 2.5, 15.84], [-0.0, 0.04, 18.09], [-13.01, -2.52, 19.76], [-2.16, 3.75, 6.75], [-15.15, 1.25, 8.25], [-2.16, 6.25, 10.57], [-0.0, 7.5, 12.06], [-15.15, 1.25, 14.33], [-2.16, 6.25, 15.83], [-2.19, 3.73, 18.08], [-15.15, 1.23, 19.55], [-8.6, 4.69, 33.57], [-9.78, 2.82, 32.38], [-11.35, -2.81, 31.82], [-8.66, 2.82, 30.22], [-12.29, -2.8, 29.34], [-10.86, 2.82, 28.43], [-8.33, 4.7, 27.06], [-9.77, 2.83, 26.15], [-11.19, 4.7, 25.21], [-8.75, 2.81, 23.77], [-12.33, -2.78, 22.99], [-11.06, 2.78, 22.06], [-3.55, 4.69, 33.57], [-4.73, 2.82, 32.38], [-6.3, 4.69, 31.82], [-3.61, 2.82, 30.22], [-7.24, 4.7, 29.34], [-5.81, 2.82, 28.43], [-3.29, 4.7, 27.07], [-4.71, 2.82, 26.16], [-6.14, 4.7, 25.24], [-3.7, 2.82, 23.77], [-7.29, 4.7, 23.06], [-5.98, 2.84, 22.04], [-13.65, 0.94, 33.57], [-14.83, -0.93, 32.38], [-1.25, 4.69, 31.82], [-13.72, -0.93, 30.22], [-2.19, 4.7, 29.34], [-0.76, 2.82, 28.43], [-13.4, 0.95, 27.08], [-14.81, -0.93, 26.15], [-1.09, 4.7, 25.29], [-13.8, -0.92, 23.77], [-2.21, 4.69, 23.12], [-0.88, 2.9, 21.99], [-8.6, 0.94, 33.57], [-9.78, -0.93, 32.38], [-11.35, 0.94, 31.82], [-8.66, -0.93, 30.22], [-12.29, 0.95, 29.34], [-10.86, -0.93, 28.43], [-8.34, 0.95, 27.07], [-9.76, -0.94, 26.15], [-11.19, 0.95, 25.31], [-8.77, -0.91, 23.74], [-12.29, 0.93, 23.14], [-11.02, -0.88, 21.94], [-3.55, 0.94, 33.57], [-4.73, -0.93, 32.38], [-6.3, 0.94, 31.82], [-3.61, 6.57, 30.22], [-7.24, 0.95, 29.34], [-5.81, -0.93, 28.43], [-3.27, 0.94, 27.05], [-4.71, -0.93, 26.14], [-6.13, 0.95, 25.3], [-3.74, -0.92, 23.69], [-7.24, 0.96, 23.14], [-6.07, -0.92, 21.95], [-13.65, -2.81, 33.57], [-14.83, 2.82, 32.38], [-1.25, 0.94, 31.82], [-13.72, 2.82, 30.22], [-2.19, 0.95, 29.34], [-0.76, 6.57, 28.43], [-13.37, -2.81, 27.05], [-14.81, 2.83, 26.14], [-1.08, 0.95, 25.23], [-13.82, 2.81, 23.72], [-2.2, 0.98, 23.04], [-1.0, 6.53, 22.02]], "relaxed_positions_A": [[-12.99, 0.01, 6.75], [-10.82, 1.25, 8.25], [-12.98, 2.5, 10.57], [-10.82, 3.75, 12.06], [-10.82, 1.25, 14.33], [-13.0, 2.49, 15.85], [-13.01, -0.08, 18.09], [-10.79, 1.2, 19.51], [-8.66, 0.01, 6.75], [-6.49, 1.25, 8.25], [-8.65, 2.5, 10.57], [-6.49, 3.75, 12.06], [-6.49, 1.25, 14.33], [-8.67, 2.5, 15.83], [-8.65, -0.13, 18.06], [-6.45, 1.21, 19.49], [-10.82, 3.75, 6.75], [-8.66, 5.0, 8.25], [-10.82, -1.25, 10.57], [-8.66, 0.0, 12.06], [-8.66, 5.0, 14.33], [-10.82, -1.27, 15.85], [-10.86, 3.8, 18.11], [-8.72, 4.97, 19.74], [-4.33, 0.01, 6.75], [-2.16, 1.25, 8.25], [-4.32, 2.5, 10.57], [-2.16, 3.75, 12.06], [-2.16, 1.25, 14.33], [-4.34, 2.49, 15.83], [-4.31, -0.08, 18.01], [-2.2, 1.22, 19.58], [-6.49, 3.75, 6.75], [-4.33, 5.0, 8.25], [-6.49, -1.25, 10.57], [-4.33, 0.0, 12.06], [-4.33, 5.0, 14.33], [-6.48, -1.27, 15.85], [-6.54, 3.81, 18.1], [-4.38, 4.97, 19.67], [-15.15, -3.74, 6.75], [-12.99, -2.49, 8.25], [-15.15, -1.25, 10.57], [-12.99, 0.0, 12.06], [-12.99, -2.5, 14.33], [-0.0, 2.49, 15.84], [-0.02, 0.0, 18.06], [-13.04, -2.54, 19.72], [-2.16, 3.75, 6.75], [-15.15, 1.25, 8.25], [-2.16, 6.25, 10.57], [0.0, 7.5, 12.06], [-15.15, 1.25, 14.33], [-2.16, 6.23, 15.85], [-2.21, 3.75, 18.07], [-15.18, 1.2, 19.58], [-8.58, 4.68, 33.65], [-9.77, 2.81, 32.46], [-11.34, -2.82, 31.9], [-8.65, 2.81, 30.3], [-12.28, -2.81, 29.42], [-10.85, 2.81, 28.51], [-8.32, 4.69, 27.14], [-9.76, 2.83, 26.25], [-11.16, 4.7, 25.26], [-8.74, 2.83, 23.85], [-12.33, -2.78, 23.07], [-11.06, 2.8, 22.1], [-3.53, 4.68, 33.65], [-4.72, 2.81, 32.46], [-6.29, 4.68, 31.9], [-3.6, 2.81, 30.3], [-7.23, 4.69, 29.42], [-5.8, 2.81, 28.51], [-3.28, 4.69, 27.16], [-4.7, 2.82, 26.25], [-6.12, 4.7, 25.3], [-3.7, 2.84, 23.86], [-7.27, 4.71, 23.12], [-5.97, 2.85, 22.06], [-13.64, 0.93, 33.65], [-14.82, -0.94, 32.46], [-1.24, 4.68, 31.9], [-13.7, -0.94, 30.3], [-2.18, 4.69, 29.42], [-0.75, 2.81, 28.51], [-13.39, 0.94, 27.17], [-14.81, -0.93, 26.24], [-1.08, 4.7, 25.34], [-13.81, -0.91, 23.83], [-2.21, 4.7, 23.16], [-0.91, 2.89, 22.01], [-8.58, 0.93, 33.65], [-9.77, -0.94, 32.46], [-11.34, 0.93, 31.9], [-8.65, -0.94, 30.3], [-12.28, 0.94, 29.42], [-10.85, -0.94, 28.51], [-8.34, 0.94, 27.16], [-9.76, -0.93, 26.23], [-11.18, 0.95, 25.36], [-8.78, -0.9, 23.78], [-12.3, 0.95, 23.18], [-11.06, -0.88, 21.97], [-3.53, 0.93, 33.65], [-4.72, -0.94, 32.46], [-6.29, 0.93, 31.9], [-3.6, 6.56, 30.3], [-7.23, 0.94, 29.42], [-5.8, -0.94, 28.51], [-3.27, 0.93, 27.14], [-4.71, -0.93, 26.22], [-6.12, 0.95, 25.35], [-3.75, -0.91, 23.75], [-7.25, 0.98, 23.18], [-6.09, -0.91, 21.96], [-13.64, -2.82, 33.65], [-14.82, 2.81, 32.46], [-1.24, 0.93, 31.9], [-13.7, 2.81, 30.3], [-2.18, 0.94, 29.42], [-0.75, 6.56, 28.51], [-13.35, -2.81, 27.12], [-14.81, 2.82, 26.23], [-1.06, 0.95, 25.3], [-13.83, 2.82, 23.79], [-2.21, 0.99, 23.13], [-1.03, 6.56, 22.05]], "largest_force_eV_per_A": 0.017}, "notes_on_the_results": {"warnings": ["Sb has few states at its Fermi level, which its faces, strain or doping can therefore move, and it's calculated without spin–orbit coupling."]}, "run_times": ["structure search with the learned potential PET-MAD and D3 (128 atoms): 148 s on 16 vCPUs (AMD EPYC).", "r²SCAN+rVV10 relaxation of a slab in our DFT code, 3 runs (56 to 128 atoms): 69 to 446 s each on 16 vCPUs (AMD EPYC).", "r²SCAN+rVV10 single point of a slab in our DFT code (128 atoms): 461 s on 60 vCPUs (Intel Xeon).", "r²SCAN+rVV10 single point of a slab in our DFT code, 2 runs (56 to 72 atoms): 116 to 228 s each on 16 vCPUs (AMD EPYC)."]}